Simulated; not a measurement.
{"formula": "Au2HfAl", "space_group": "Fm-3m", "property": "relaxed structure and ground state", "method": {"name": "rev-vdW-DF2", "program": "VASP 6.6.1", "in_general": "The crystal is relaxed with density functional theory in VASP, a plane-wave PAW code, using rev-vdW-DF2, a nonlocal van der Waals functional, with spin. DFT starts from a learned potential's guess (PET-MAD or PET-OMat) where that lies near the starting structure, and from the starting structure too where the guess goes far. A few collinear magnetic orders are tried wherever a moment survives, and the relaxation keeps the starting symmetry unless such an order lowers it. All this is at 0 K, for perfectly ordered crystals, without zero-point energy, spin–orbit coupling or a Hubbard U. VASP gives the energies, forces and stresses, and our own optimiser moves the atoms and the cell, with the stress corrected for the finite cutoff."}, "structure": {"cell": {"a": 6.58}, "sites": [["Au", "8c", 0.25, 0.25, 0.25], ["Hf", "4a", 0, 0, 0], ["Al", "4b", 0.5, 0.5, 0.5]], "relaxed_in": "rev-vdW-DF2", "starting_structure": "a calculated one from the Materials Project", "before_relaxation": {"space_group": "Fm-3m", "cell": {"a": 6.624}, "sites": [["Au", "8c", 0.25, 0.25, 0.25], ["Hf", "4a", 0, 0, 0], ["Al", "4b", 0.5, 0.5, 0.5]]}}, "values": {"volume_Å3_per_atom": 17.8, "density_g_per_cm3": 13.98, "formation_energy_eV_per_atom": -0.528, "band_gap_eV": 0.0, "magnetic_order": "none"}, "notes_on_the_results": {"notes": ["Relaxed Au₂HfAl: space group Fm-3m, 4 atoms in the primitive cell, 17.80 Å³ per atom, 13.98 g/cm³", "Neighbours: Au has 4 Hf at 2.85 Å, 4 Al at 2.85 Å and 6 Au at 3.29 Å. Hf has 8 Au at 2.85 Å and 6 Al at 3.29 Å. Al has 8 Au at 2.85 Å and 6 Hf at 3.29 Å.", "Formation energy: −0.528 eV per atom, from fcc Au (space group Fm-3m), hcp Hf (space group P6_3/mmc) and fcc Al (space group Fm-3m).", "Magnetism: no moments. No lower state came from starting with parallel spins.", "Band gap (rev-vdW-DF2): none, so it is a metal. The density of states at the Fermi level, averaged over about 0.1 eV, is 0.30 per eV per atom."]}, "run_times": {"this_calculation": ["VASP, rev-vdW-DF2 single point, 3 runs (4 atoms, light settings): from 19 s (4×4×4 k-mesh, spin-polarised) to 29 s (7×7×7 k-mesh, spin-polarised) on 16 vCPUs (AMD EPYC), summing to 73 s.", "The learned potential PET-OMat, finite-difference Hessian to precondition DFT's relaxation, 2 runs (4 atoms): 13 s each on 4 vCPUs (AMD EPYC).", "VASP, rev-vdW-DF2 relaxation, 2 runs (4 atoms, 3 steps): 60 s (7×7×7 k-mesh) and 85 s (12×12×12 k-mesh) on 16 vCPUs.", "VASP, rev-vdW-DF2 single point with band energies (4 atoms, 9×9×9 k-mesh, bands at 72 k-points): 60 s on 16 vCPUs (AMD EPYC).", "Together these used 76 vCPU-minutes."]}}